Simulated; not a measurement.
{"material": "amorphous SiO₂/largely crystalline HfO₂ with an oxide layer of 75% B and 25% Lu", "family": "dipole layers between amorphous silica and largely crystalline hafnia", "design": {"dopant": "Lu", "codopant": "B", "share": 75}, "added_cations_1e14_per_cm2": {"B": 5.44, "Lu": 1.81}, "method": "Learned potentials made this structure. NEP89 quenched the two films, and PET-MAD relaxed them, and then, with every mass set to 25 u, melted the middle of the stack at 5000 K, held it at 3200 K for 4.5 ps, cooled it to 1400 K in 9 ps and then to 100 K, and relaxed it. r²SCAN at 500 eV (PAW, Γ point, dipole correction) then relaxed it for up to 12 steps, towards 0.12 eV/Å. Atoms tagged 0 stayed where the potentials put them, and those tagged 2 moved as one body. The undoped stacks' and crystalline oxides' values were calculated beforehand in the DFT code, with the same PAW files. A threshold shift is the vacuum step of a blank, which is the same stack with a layer of HfO₂, less this stack's.", "check_against_measurements": "This method missed its check: for six elements, differences between mean shifts were 0.32 V off, where 0.25 was allowed and predicting no change gives 0.44. That supports a large change's direction, and not its size. The other quantities are unchecked. No measured shift was compared for B. No measured shift was compared for Lu.", "limits": "There is no silicon channel, gate metal or fixed charge, and the layer was put at the interface by hand. The potentials have no explicit long-range electrostatics. PET-MAD's energies favour large dipoles more than r²SCAN's do, so it probably exaggerates differences between layers. The slab's free faces can set its gap. The melt's height is fixed by an assumed volume for each oxide, which the added thickness mostly repeats.", "note": "This is one small glass. Its step scatters from glass to glass by 0.6 to 1.2 V, depending on the layer, so only the mean of many is a prediction. A state's shares are as the DFT code divides it among the atoms, and another division would give other shares.", "zero_of_the_shifts": "The blank only adds HfO₂ to HfO₂, which should shift nothing, yet its vacuum step lies 0.26 ± 0.05 V from that of the stack with no layer, for an unknown cause. So the zero of these shifts is unsure by about that much, and those from the blank were mostly more negative than the measured ones. This layer's mean shift is negative from the blank and positive from the stack with no layer, so the calculation doesn't show which way it moves a threshold.", "threshold_shift_of_all_cells_V": {"mean": -0.133, "standard_error": 0.079, "cells": 128, "mean_from_the_stack_with_no_layer": 0.132}, "r2SCAN": {"vacuum_step_hafnia_less_silica_eV": -1.838, "slab_gap_eV": 4.247, "highest_filled_state_shares": {"O": 0.91, "Si": 0.02, "Hf": 0.01, "B": 0.02, "Lu": 0.05}, "lowest_empty_state_shares": {"O": 0.42, "Si": 0.0, "Hf": 0.58, "B": 0.0, "Lu": 0.0}, "threshold_shift_V": 0.245, "largest_force_left_eV_per_angstrom": 0.139, "dopants": {"B": {"effective_coordination_number": 3.07, "oxygen_bond_angstrom": 1.386, "share_of_its_oxygens_on_Si": 0.24, "share_of_its_oxygens_on_Hf": 0.65}, "Lu": {"effective_coordination_number": 5.36, "oxygen_bond_angstrom": 2.207, "share_of_its_oxygens_on_Si": 0.2, "share_of_its_oxygens_on_Hf": 0.7}}, "Si_O_Si_bridges": 45, "oxygens_on_one_Si": 6, "O_O_bonds": 0}, "structure_from_the_learned_potentials": {"cell_angstrom": [10.5, 10.5, 29.0], "elements": "O O O Si O Si O Si O O O Si Si O Si O Si O O Si O O O Si Si O O O Si Si O Si O Si O Si O Si O Si O O Si O Si O O O O Si O O O O O O O O O O Si O Si O Si O O O O O Si O O O O O Hf O Hf Hf Hf Hf O O O O Hf O O Hf O O Hf O O Hf O O Hf O O O Hf O O O O Hf O Hf Hf O O O Hf O Hf O Hf O Hf O O Hf O O O O O O O O O O Hf Hf O Hf O Hf O O Hf O O O B Lu O O O Lu B O O B B O O B B O O O", "tags": "00010110010111000001011011011100011010101001101101001010110000110101000111112111221121212222221222112111212122122211121211122221211211212212211211111111111111111111", "positions_angstrom": [[5.747, 2.725, 7.778], [1.735, 3.892, 5.81], [0.318, 4.396, 7.956], [6.176, 3.17, 9.264], [6.294, 5.914, 7.638], [4.887, 4.296, 11.694], [1.474, 3.944, 10.322], [0.259, 4.372, 6.329], [9.318, 0.576, 5.548], [8.183, 5.604, 12.669], [5.131, 6.697, 5.542], [9.516, 8.886, 11.12], [0.546, 4.952, 9.467], [2.378, 2.594, 12.431], [8.843, 1.992, 6.208], [10.344, 5.91, 5.925], [7.461, 5.685, 8.74], [9.013, 8.357, 6.188], [1.593, 8.544, 7.912], [6.555, 9.131, 11.3], [6.5, 4.325, 5.587], [5.469, 8.849, 10.126], [3.851, 0.994, 11.398], [5.953, 2.95, 6.189], [1.455, 8.031, 9.42], [6.646, 7.944, 12.448], [3.918, 0.04, 8.775], [9.675, 5.046, 10.364], [8.766, 6.074, 11.181], [4.163, 8.934, 9.173], [9.634, 3.344, 5.718], [9.035, 6.769, 6.39], [1.346, 0.962, 8.58], [1.941, 4.079, 11.905], [5.386, 2.85, 12.33], [6.416, 5.857, 6.009], [0.24, 8.867, 10.067], [2.049, 9.017, 6.429], [6.22, 1.801, 10.131], [10.226, 0.905, 8.611], [7.479, 6.387, 10.211], [4.352, 7.884, 7.881], [3.193, 3.701, 6.538], [1.184, 6.442, 9.434], [6.735, 6.446, 13.095], [0.735, 9.336, 5.572], [2.903, 8.391, 10.059], [5.677, 5.491, 12.4], [9.304, 1.963, 7.777], [5.416, 1.418, 11.514], [8.743, 6.346, 7.962], [9.842, 10.011, 7.884], [0.874, 4.85, 12.785], [4.4, 3.028, 5.624], [8.015, 9.19, 10.574], [3.531, 5.275, 7.019], [5.164, 4.162, 10.08], [3.384, 4.81, 11.881], [7.236, 1.981, 5.873], [2.794, 10.474, 6.537], [9.833, 9.723, 6.284], [7.792, 6.409, 5.434], [10.451, 0.912, 11.713], [10.1, 2.039, 12.822], [3.943, 6.858, 6.645], [9.849, 1.142, 10.192], [7.516, 4.09, 9.057], [9.554, 7.377, 11.682], [2.828, 7.73, 5.831], [3.059, 2.506, 7.66], [2.815, 0.906, 7.889], [6.188, 0.066, 12.029], [7.505, 9.586, 17.796], [5.71, 0.642, 19.138], [8.41, 4.475, 15.838], [2.237, 8.074, 19.909], [0.474, 5.589, 23.135], [5.104, 4.541, 16.62], [7.867, 0.31, 16.058], [0.624, 1.402, 19.439], [2.226, 8.253, 22.03], [7.473, 5.59, 23.135], [1.545, 0.61, 11.523], [9.779, 5.231, 18.908], [7.475, 6.842, 21.552], [2.458, 0.289, 19.209], [9.224, 8.253, 22.033], [3.653, 1.194, 15.344], [7.472, 4.118, 21.748], [5.721, 3.002, 22.037], [0.473, 9.368, 21.748], [9.222, 4.442, 23.562], [7.475, 0.337, 23.141], [7.472, 1.591, 21.56], [8.053, 1.71, 17.453], [0.474, 0.336, 23.142], [5.728, 9.69, 23.563], [2.224, 4.44, 23.565], [4.063, 6.638, 19.49], [2.189, 2.711, 19.986], [7.476, 9.37, 21.744], [5.756, 5.683, 19.487], [6.838, 5.466, 16.409], [5.583, 2.953, 19.98], [5.719, 1.634, 23.514], [7.617, 6.817, 17.731], [2.222, 6.882, 23.503], [0.757, 6.463, 19.463], [5.724, 6.885, 23.505], [3.972, 5.589, 23.133], [7.725, 5.894, 19.505], [3.97, 4.116, 21.745], [9.222, 9.688, 23.566], [9.225, 1.632, 23.514], [2.3, 9.153, 18.056], [7.528, 4.049, 18.509], [1.933, 2.173, 15.953], [2.221, 1.63, 23.516], [9.287, 8.633, 18.101], [5.721, 4.444, 23.559], [3.923, 1.84, 19.383], [9.132, 9.007, 15.988], [9.813, 10.002, 12.237], [2.222, 2.999, 22.04], [0.473, 6.841, 21.55], [3.974, 6.842, 21.55], [2.226, 9.687, 23.561], [4.076, 10.249, 17.18], [9.226, 6.883, 23.507], [0.669, 7.762, 17.852], [10.227, 10.2, 18.807], [0.473, 1.589, 21.558], [5.572, 8.285, 19.927], [0.913, 0.866, 14.554], [9.222, 3.001, 22.039], [5.609, 9.356, 18.296], [3.971, 1.59, 21.558], [5.726, 8.253, 22.031], [9.293, 2.467, 19.809], [3.976, 0.337, 23.141], [3.978, 9.369, 21.747], [9.161, 7.656, 19.855], [7.286, 2.126, 19.31], [0.474, 4.116, 21.748], [0.183, 3.029, 15.025], [5.892, 0.296, 15.799], [10.196, 1.814, 14.261], [9.421, 3.539, 17.49], [2.884, 3.923, 15.861], [0.617, 8.962, 14.704], [3.97, 7.928, 17.905], [9.882, 5.013, 14.189], [3.964, 3.79, 16.688], [9.9, 6.929, 14.997], [1.508, 10.273, 16.491], [2.604, 1.408, 11.794], [0.98, 10.156, 15.239], [3.826, 2.736, 17.61], [9.01, 1.25, 14.82], [4.52, 0.459, 16.041], [10.046, 8.233, 15.19], [6.655, 6.446, 14.692], [2.435, 5.518, 19.197], [0.754, 2.318, 17.64]]}, "structure_after_r2SCAN": {"cell_angstrom": [10.5, 10.5, 29.0], "elements": "O O O Si O Si O Si O O O Si Si O Si O Si O O Si O O O Si Si O O O Si Si O Si O Si O Si O Si O Si O O Si O Si O O O O Si O O O O O O O O O O Si O Si O Si O O O O O Si O O O O O Hf O Hf Hf Hf Hf O O O O Hf O O Hf O O Hf O O Hf O O Hf O O O Hf O O O O Hf O Hf Hf O O O Hf O Hf O Hf O Hf O O Hf O O O O O O O O O O Hf Hf O Hf O Hf O O Hf O O O B Lu O O O Lu B O O B B O O B B O O O", "tags": "00010110010111000001011011011100011010101001101101001010110000110101000111112111221121212222221222112111212122122211121211122221211211212212211211111111111111111111", "positions_angstrom": [[5.747, 2.725, 7.778], [1.735, 3.892, 5.81], [0.318, 4.396, 7.956], [6.186, 3.164, 9.261], [6.294, 5.914, 7.638], [4.911, 4.285, 11.696], [1.489, 3.902, 10.277], [0.259, 4.372, 6.329], [9.318, 0.576, 5.548], [8.156, 5.585, 12.618], [5.131, 6.697, 5.542], [9.512, 8.875, 11.087], [0.559, 4.943, 9.462], [2.399, 2.552, 12.4], [8.843, 1.992, 6.208], [10.344, 5.91, 5.925], [7.461, 5.685, 8.74], [9.013, 8.357, 6.188], [1.593, 8.544, 7.912], [6.558, 9.124, 11.291], [6.5, 4.325, 5.587], [5.467, 8.853, 10.128], [3.882, 0.972, 11.363], [5.953, 2.95, 6.189], [1.468, 8.014, 9.414], [6.657, 7.946, 12.452], [3.918, 0.04, 8.775], [9.682, 5.058, 10.351], [8.754, 6.082, 11.153], [4.163, 8.936, 9.17], [9.634, 3.344, 5.718], [9.035, 6.769, 6.39], [1.346, 0.962, 8.58], [1.977, 4.035, 11.849], [5.408, 2.837, 12.327], [6.416, 5.857, 6.009], [0.233, 8.835, 10.041], [2.049, 9.017, 6.429], [6.242, 1.792, 10.122], [10.226, 0.905, 8.611], [7.465, 6.402, 10.198], [4.352, 7.884, 7.881], [3.193, 3.701, 6.538], [1.213, 6.424, 9.431], [6.734, 6.443, 13.106], [0.735, 9.336, 5.572], [2.908, 8.384, 10.058], [5.668, 5.491, 12.419], [9.304, 1.963, 7.777], [5.441, 1.41, 11.503], [8.743, 6.346, 7.962], [9.842, 10.011, 7.884], [0.902, 4.814, 12.694], [4.4, 3.028, 5.624], [8.01, 9.183, 10.554], [3.531, 5.275, 7.019], [5.184, 4.154, 10.084], [3.402, 4.78, 11.847], [7.236, 1.981, 5.873], [2.794, 10.474, 6.537], [9.833, 9.723, 6.284], [7.792, 6.409, 5.434], [10.476, 0.892, 11.635], [10.119, 2.062, 12.69], [3.943, 6.858, 6.645], [9.823, 1.138, 10.162], [7.516, 4.09, 9.057], [9.528, 7.38, 11.678], [2.828, 7.73, 5.831], [3.059, 2.506, 7.66], [2.815, 0.906, 7.889], [6.213, 0.06, 12.03], [7.712, 9.34, 17.489], [5.969, 0.411, 18.88], [8.415, 4.303, 15.603], [2.431, 7.788, 19.513], [0.669, 5.313, 22.716], [5.214, 4.225, 16.131], [7.969, 0.059, 15.759], [0.796, 1.136, 19.071], [2.42, 7.977, 21.611], [7.668, 5.314, 22.716], [1.566, 0.594, 11.429], [9.998, 4.953, 18.588], [7.67, 6.566, 21.132], [2.564, 0.015, 19.04], [9.418, 7.977, 21.614], [3.818, 0.958, 15.023], [7.667, 3.842, 21.328], [5.916, 2.726, 21.618], [0.668, 9.092, 21.328], [9.417, 4.166, 23.143], [7.67, 0.061, 22.722], [7.666, 1.315, 21.14], [8.17, 1.465, 17.136], [0.669, 0.06, 22.722], [5.923, 9.414, 23.143], [2.419, 4.164, 23.146], [4.293, 6.499, 18.98], [2.389, 2.465, 19.57], [7.671, 9.095, 21.325], [6.029, 5.698, 18.387], [6.86, 5.259, 16.327], [5.706, 2.754, 19.548], [5.914, 1.358, 23.094], [8.149, 6.626, 17.34], [2.417, 6.606, 23.084], [1.014, 6.187, 19.041], [5.918, 6.609, 23.086], [4.167, 5.313, 22.714], [8.056, 5.716, 19.09], [4.165, 3.84, 21.326], [9.416, 9.412, 23.146], [9.42, 1.356, 23.094], [2.346, 9.002, 17.75], [7.728, 3.855, 18.192], [2.088, 1.995, 15.634], [2.416, 1.354, 23.097], [9.483, 8.317, 17.658], [5.916, 4.168, 23.14], [4.078, 1.54, 18.918], [9.32, 8.916, 15.598], [9.825, 10.003, 12.185], [2.416, 2.723, 21.621], [0.668, 6.565, 21.131], [4.169, 6.566, 21.13], [2.421, 9.411, 23.141], [4.147, 10.403, 17.149], [9.421, 6.607, 23.088], [0.87, 7.453, 17.442], [10.583, 9.875, 18.335], [0.668, 1.313, 21.139], [5.768, 8.057, 19.51], [0.962, 0.753, 14.3], [9.416, 2.725, 21.62], [5.778, 9.225, 17.912], [4.166, 1.314, 21.139], [5.921, 7.977, 21.612], [9.475, 2.202, 19.428], [4.171, 0.061, 22.721], [4.173, 9.093, 21.327], [9.409, 7.43, 19.484], [7.451, 1.924, 18.973], [0.668, 3.84, 21.329], [0.199, 2.907, 14.907], [5.943, -0.109, 15.693], [10.217, 1.752, 14.099], [9.566, 3.25, 17.088], [2.96, 3.755, 15.423], [0.755, 8.821, 14.256], [4.099, 7.892, 17.486], [9.85, 4.88, 14.019], [4.038, 3.587, 16.254], [10.019, 6.815, 14.708], [1.747, 9.999, 16.064], [2.629, 1.376, 11.736], [1.126, 9.986, 14.855], [3.847, 2.56, 17.194], [9.045, 1.134, 14.598], [4.604, 0.302, 15.858], [10.205, 8.118, 14.791], [6.683, 6.449, 14.701], [2.719, 5.32, 18.685], [0.92, 2.052, 17.292]]}, "run_times": ["melt and quench of 2 cells with the learned potential PET-MAD, 64 runs (164 atoms): 1,990 to 3,538 s each on 4 vCPUs (AMD EPYC, Intel Xeon).", "r²SCAN relaxation, 128 runs (164 atoms): 103 to 1,039 s each on 16 vCPUs (AMD EPYC, Intel Xeon).", "HSE06 single point, 4 runs (164 atoms): 439 to 869 s each on 16 vCPUs (AMD EPYC, Intel Xeon)."]}